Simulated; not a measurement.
{"formula": "Ag3AuI8", "space_group": "C2/m", "property": "relaxed structure and formation energy", "method": {"name": "r²SCAN+rVV10", "program": "dft", "known_error": "On layered crystals in our tests, it missed measured formation enthalpies by 0.08 eV per atom and volumes by 1.9% on average. Its competing phases and elements may have used any of our builds. Put on one zero, their energies agreed within 0.13 meV per atom in nine of ten, but about one magnetic run in fifty ended in another state."}, "notes": ["The values with spin–orbit coupling rest on a further run, with no atom moved. All the others leave it out.", "The hull is built from a list of measured and predicted phases of these elements, in the same method. Most of those were relaxed by a learned potential and then loosely by DFT, which in a few left the potential's cell as it was.", "In our tests the cohesive energies of 22 transition metals missed by 0.4 eV per atom on average, and a compound carries its elements' errors in proportion.", "The states at the Fermi level are averaged over about 0.1 eV.", "A label such as Ag1 counts that element's sites, in the structure's order.", "The formation energy is relative to fcc Ag, fcc Au and solid I₂.", "Our list of phases has no other structure of this formula, so none was compared."], "caution": "Some of these results are doubtful; see the notes after them.", "structure": {"cell": {"a": 15.29, "b": 8.041, "c": 7.574, "beta": 118.48}, "sites": [["Ag", "2a", 0, 0, 0], ["Ag", "4f", 0.25, 0.25, 0.5], ["Au", "2b", 0, 0.5, 0], ["I", "4i", 0.2444, 0, 0.237], ["I", "4i", 0.2324, 0, 0.7391], ["I", "8j", -0.0029, 0.2676, 0.2483]], "relaxed_in": "r²SCAN+rVV10", "before_relaxation": {"source": "a calculated one from the Alexandria database", "space_group": "C2/m", "cell": {"a": 17.024, "b": 8.127, "c": 7.525, "beta": 115.54}, "sites": [["Ag", "2a", 0, 0, 0], ["Ag", "4f", 0.25, 0.25, 0.5], ["Au", "2b", 0, 0.5, 0], ["I", "4i", 0.2417, 0, 0.235], ["I", "4i", 0.2437, 0, 0.7505], ["I", "8j", 0.004, 0.2627, 0.2567]]}}, "values": {"formation_energy_eV_per_atom": -0.14, "energy_above_hull_meV_per_atom": 20, "cohesive_energy_eV_per_atom": 2.22, "band_gap_eV": 0.0, "states_at_fermi_level_per_eV_per_atom": 0.59, "unenhanced_sommerfeld_coefficient_mJ_per_K2_per_mol_of_atoms": 1.39, "density_g_per_cm3": 6.23, "volume_Å3_per_atom": 34.1, "magnetic_order": "none", "list_of_orders": [{"order": "parallel spins", "energy_meV_per_magnetic_atom": -3.6}, {"order": "no moments", "energy_meV_per_magnetic_atom": 0}], "formation_energy_with_spin_orbit_eV_per_atom": -0.137, "band_gap_with_spin_orbit_eV": 0.0, "states_at_fermi_level_with_spin_orbit_per_eV_per_atom": 0.6, "dimensions_of_bonding": 2, "is_polar": false, "nearest_neighbours_Å": {"Au–I": 2.67, "Ag–I": 2.8}, "neighbours": {"Ag1": "6 I (4 at 2.87 and 2 at 3.28 Å) [AgI₆ octahedron, uneven bonds, angles 83 to 97°]", "Ag2": "6 I (4 at 2.80 and 2 at 3.40 Å) [AgI₆ octahedron, uneven bonds]", "Au": "6 I (4 at 2.67 and 2 at 3.60 Å) [AuI₄ square]", "I1": "3 Ag (2 at 2.80 and 1 at 3.28 Å, the nearest two 92° apart)", "I2": "2 Ag at 2.80 Å (92° apart) and 1 Au at 3.60 Å", "I3": "1 Au at 2.67 Å and 2 Ag at 2.87 and 3.40 Å"}, "lowest_mixture_of_other_formulas": [{"formula": "AgAuI4", "space_group": "C2/c", "share_of_atoms": 0.5, "formation_energy_eV_per_atom": -0.141, "structure_is_from": "Alexandria"}, {"formula": "AgI", "space_group": "P6_3mc", "share_of_atoms": 0.333, "formation_energy_eV_per_atom": -0.269, "structure_is_from": "the Materials Project"}, {"formula": "I2", "share_of_atoms": 0.167}], "energy_above_that_mixture_meV_per_atom": 20}, "notes_on_the_results": {"notes": ["DFT reaches this structure both by itself and after a learned potential has taken the relaxation's first steps. No distortion of lower symmetry was looked for, except any that an order of spins or orbitals brings, so the crystal may be unstable against one.", "Through its 6 I, each Ag shares edges with 4 Ag and 2 Au. Through its 6 I, Au shares edges with 6 Ag.", "The strongest bonds, judged by their lengths, form layers, and the shortest contact between those is I–I at 3.69 Å.", "This is the lowest state found from seven collinear starts. The list's distances and energies, per magnetic atom, are from rougher runs with fewer k-points, on the structure relaxed from parallel spins. With the two compared states relaxed and with the full k-points, the lowest of them loses its moments. The atoms that count as magnetic here are 2/3 of the Ag.", "In our runs, under 1% of the halogen-rich crystals that began from a measured structure were metals without moments. So the real crystal may distort, split its valences or take moments, and have a gap, though HSE06 seldom opened one in such a metal's own structure."]}, "run_times": {"relaxation_and_ground_state": ["The learned potential PET-MAD, first guess at the structure, which DFT may not use (12 atoms): 13 s on 4 vCPUs (AMD EPYC).", "r²SCAN+rVV10 single point, 3 runs (12 atoms): from 18 s (24 k-points, spin-polarised) to 19 s (48 k-points, light settings) on 4 vCPUs, summing to 56 s.", "r²SCAN+rVV10 single point, 12 runs (spin-polarised, light settings): from 11 s (12 atoms, 48 k-points) to 52 s (24 atoms, 24 k-points) on 16 vCPUs (Intel Xeon), summing to 4.4 min.", "r²SCAN+rVV10 relaxation, 8 runs (12 atoms): from 15 s (32 k-points, 7 steps) to 1.8 min (245 k-points, spin-polarised, 4 steps) on 16 vCPUs (Intel Xeon), summing to 7.7 min.", "r²SCAN+rVV10 single point with band energies (12 atoms, 135 k-points, bands at 185 k-points): 52 s on 16 vCPUs (Intel Xeon).", "r²SCAN+rVV10 single point with density of states (12 atoms, 48 k-points, 384-point k-mesh for the density of states): 25 s on 16 vCPUs (Intel Xeon).", "r²SCAN+rVV10+SOC single point with density of states (12 atoms, 48 k-points, 384-point k-mesh for the density of states): 60 s on 16 vCPUs (Intel Xeon).", "Together these used 3.9 vCPU-hours."]}}